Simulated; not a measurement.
{"material": "amorphous Pb₂₉Zn₁₇La₁₀Te₄₄ oxide", "family": "optical oxide films and glasses", "design": {"base": "Te", "second": "Zn", "second_percent": 17, "third": "La", "third_percent": 10, "fourth": "Pb", "fourth_percent": 29}, "nominal_atomic_percent": {"La": 4.02, "O": 59.84, "Pb": 11.65, "Te": 17.67, "Zn": 6.83}, "method": "One cell of this glass, which learned potentials quenched from the melt and DFT then relaxed. One cell's values scatter about the glass's. Springs kept the hot anions from pairing. So fast a quench leaves more disorder than a real glass has, and the composition may really crystallise or unmix. VASP then calculated the cells in r²SCAN+rVV10 at one k-point, without spin. A cell counts as relaxed if no force is over 0.15 eV/Å. A learned potential proposes how the ions follow a strain or a field, and directions in which it slides are pinned. That can leave one cell's modulus a fifth too high. The moduli are Voigt's averages, an upper bound. Neighbours are counted within 1.32 times the cation's usual distance to its three nearest anions, and their means are over the cations. The mean bond length averages each kind of bond's median. The formation energy is from the elements' crystals and molecules, whose runs had their own cutoff and k-meshes, with no correction. The electrons' responses are plain r²SCAN's. The spectrum is of independent electrons on a finer mesh, with the empty bands raised by HSE06's shift. Tauc's line is fitted where α is 30,000 to 200,000 per cm, and no gap is given where it ends well below the cells' lowest transitions. The index is at 633 nm, from ε∞ in a finite field, with that spectrum's dispersion.", "check_against_measurements": {"summary": "Against measurements on dense films and bulk glasses of oxides and oxynitrides, this method's mean error, and its root-mean-square error in a change, were: density 1% low and 5% (45 cases); Young's modulus 18% low and 21% (29 cases); index 1% high and 3% (34 cases); dielectric constant κ 3% low and 37% (76 cases); Tauc gap 13% low and 23% (31 cases, and 1 with no value). Over amorphous materials of all sorts, they were 1% high and 2% for 50 bond lengths, and 1% high and 13% for 53 coordination numbers. No formation energy or thermal conductivity was compared.", "properties": {"density": {"bar": "met", "least_change_taken_as_resolved": "12%"}, "Young's modulus": {"bar": "missed, with an error in a change of 21% (23% among films), against a bar of 11% and 64% for predicting no change", "least_change_taken_as_resolved": "26%"}, "refractive index": {"bar": "missed, with an error in a change of 4.1% among films, against a bar of 3.5% and 19% for predicting no change", "least_change_taken_as_resolved": "7%"}, "dielectric constant κ": {"bar": "missed, with an error in a change of 37% (45% among films), against a bar of 15% and 90% for predicting no change", "least_change_taken_as_resolved": "57%"}, "Tauc gap": {"bar": "missed, with an error in a change of 23%, against a bar of 9% and 39% for predicting no change", "least_change_taken_as_resolved": "26%"}, "mean bond length": {"bar": "missed, with an error in a change of 2.7% among films, against a bar of 2% and 22% for predicting no change", "least_change_taken_as_resolved": "4%"}, "mean coordination number": {"bar": "missed, with an error in a change of 13% (15% among films), against a bar of 10% and 69% for predicting no change", "least_change_taken_as_resolved": "17%"}}}, "atoms_in_the_cell": {"La": 4, "O": 61, "Pb": 12, "Te": 18, "Zn": 7}, "density_g_per_cm3": 5.989, "youngs_modulus_gpa": 28.699, "mean_coordination": 4.341, "mean_bond_length_angstrom": 2.197, "formation_energy_ev_per_atom": -1.509, "static_dielectric_constant": 15.21, "refractive_index": 2.04, "tauc_gap_ev": 3.651, "bulk_modulus_gpa": 27.469, "shear_modulus_gpa": 10.823, "electronic_dielectric_constant": 3.927, "hse06_gap_between_levels_at_gamma_ev": 3.358, "failures": [], "structure_from_the_learned_potential": {"cubic_cell_side_angstrom": 12.302, "positions_angstrom": {"La": [[10.483, 2.323, 12.266], [3.338, 8.098, 7.802], [4.42, 0.64, 7.758], [8.399, 4.044, 2.878]], "O": [[9.623, 5.8, 9.882], [8.991, 7.346, 0.463], [2.23, 4.113, 11.362], [10.319, 8.536, 2.417], [6.369, 12.267, 6.473], [4.203, 7.224, 12.197], [10.547, 3.706, 8.199], [3.355, 5.115, 5.352], [3.899, 2.883, 8.878], [11.931, 0.896, 8.482], [2.659, 0.887, 10.551], [9.942, 2.14, 2.288], [7.158, 0.433, 0.524], [8.824, 0.102, 5.134], [2.717, 9.645, 0.124], [10.849, 11.33, 3.631], [7.273, 7.353, 10.585], [5.154, 7.218, 2.882], [8.801, 0.966, 7.713], [2.12, 0.051, 7.772], [2.858, 8.369, 5.167], [3.854, 5.69, 8.035], [2.591, 1.937, 0.829], [4.484, 10.399, 6.986], [7.125, 9.714, 1.849], [0.292, 1.279, 11.477], [5.212, 8.238, 9.351], [9.452, 4.518, 0.658], [5.432, 12.273, 2.814], [11.656, 4.006, 10.772], [5.348, 12.205, 9.893], [1.584, 6.545, 6.884], [2.391, 8.165, 10.008], [4.038, 12.071, 0.134], [6.76, 4.331, 0.842], [6.091, 9.522, 4.625], [0.921, 2.045, 3.503], [1.473, 9.68, 7.144], [8.724, 4.139, 5.281], [7.129, 2.071, 2.868], [6.021, 4.785, 3.877], [7.892, 6.693, 3.236], [8.358, 2.943, 11.119], [8.079, 8.442, 8.286], [0.193, 9.074, 4.6], [11.703, 8.095, 12.255], [6.393, 2.207, 8.25], [2.191, 4.871, 1.838], [0.788, 4.356, 5.644], [5.718, 10.022, 11.701], [5.838, 4.397, 10.083], [10.773, 11.759, 0.791], [4.042, 2.642, 3.157], [5.74, 7.96, 6.849], [12.1, 11.643, 6.289], [4.401, 2.155, 5.902], [10.929, 2.547, 5.757], [8.835, 10.394, 11.45], [0.051, 3.409, 1.108], [9.906, 0.565, 10.678], [10.895, 4.538, 3.702]], "Pb": [[5.058, 9.813, 2.58], [1.099, 2.355, 9.582], [1.462, 6.414, 4.488], [9.001, 0.083, 2.749], [12.026, 10.152, 2.305], [4.679, 5.414, 1.454], [9.351, 8.173, 10.31], [4.194, 2.806, 11.245], [3.773, 0.756, 4.239], [0.897, 2.058, 5.669], [7.606, 1.027, 9.94], [10.29, 10.484, 5.517]], "Te": [[5.902, 1.379, 1.621], [1.011, 4.81, 0.313], [10.729, 7.107, 1.176], [5.441, 3.916, 8.322], [6.295, 6.643, 4.275], [0.492, 11.487, 8.046], [7.989, 4.715, 11.714], [10.534, 11.232, 11.312], [6.685, 7.242, 8.63], [1.882, 0.454, 12.272], [6.227, 9.848, 6.468], [2.388, 4.834, 7.016], [11.22, 5.076, 9.277], [7.718, 1.25, 6.156], [1.75, 9.885, 5.266], [10.562, 4.45, 5.588], [4.281, 10.995, 10.903], [2.396, 7.922, 11.85]], "Zn": [[8.26, 8.286, 2.131], [4.598, 3.69, 4.726], [7.306, 10.818, 0.298], [5.644, 8.109, 11.286], [2.252, 2.95, 2.468], [11.593, 2.827, 2.964], [10.509, 1.821, 7.61]]}}, "structure_relaxed_by_dft": {"cubic_cell_side_angstrom": 12.337, "positions_angstrom": {"La": [[10.528, 2.385, 12.255], [3.326, 8.135, 7.884], [4.454, 0.618, 7.69], [8.402, 4.011, 2.841]], "O": [[9.592, 5.773, 9.952], [9.043, 7.329, 0.442], [2.272, 4.033, 11.336], [10.331, 8.46, 2.46], [6.497, 12.274, 6.562], [4.229, 7.372, 12.294], [10.48, 3.787, 8.162], [3.389, 5.103, 5.431], [3.911, 2.857, 8.85], [11.94, 0.95, 8.513], [2.603, 0.814, 10.596], [10.019, 2.15, 2.236], [7.199, 0.42, 0.589], [8.899, 0.075, 5.117], [2.738, 9.784, 0.03], [10.965, 11.305, 3.669], [7.246, 7.384, 10.663], [5.102, 7.188, 2.966], [8.883, 1.006, 7.671], [2.115, 0.139, 7.756], [2.877, 8.448, 5.254], [3.818, 5.727, 8.098], [2.568, 1.936, 0.814], [4.537, 10.439, 7.003], [7.046, 9.622, 1.817], [0.278, 1.313, 11.536], [5.204, 8.28, 9.411], [9.411, 4.51, 0.615], [5.437, 12.289, 2.853], [11.693, 4.017, 10.698], [5.313, 0.152, 9.975], [1.605, 6.614, 6.896], [2.371, 8.141, 10.085], [4.062, 12.153, 0.136], [6.755, 4.174, 0.8], [6.101, 9.498, 4.668], [0.944, 2.163, 3.49], [1.504, 9.761, 7.249], [8.733, 4.216, 5.244], [7.184, 2.024, 2.918], [6.007, 4.761, 3.87], [7.835, 6.639, 3.16], [8.392, 2.93, 11.075], [8.041, 8.432, 8.357], [0.2, 9.034, 4.769], [11.726, 8.165, 0.016], [6.425, 2.237, 8.229], [2.261, 4.924, 1.709], [0.776, 4.463, 5.661], [5.814, 10.191, 11.603], [5.847, 4.332, 10.12], [10.962, 11.637, 0.874], [4.047, 2.675, 3.125], [5.724, 7.973, 6.928], [12.142, 11.665, 6.35], [4.36, 2.064, 5.843], [10.945, 2.639, 5.711], [8.921, 10.322, 11.687], [0.07, 3.517, 1.052], [9.877, 0.476, 10.935], [10.893, 4.589, 3.666]], "Pb": [[5.033, 9.781, 2.664], [1.153, 2.404, 9.601], [1.519, 6.489, 4.519], [9.148, 0.057, 2.733], [12.105, 10.059, 2.352], [4.701, 5.453, 1.403], [9.345, 8.162, 10.388], [4.265, 2.622, 11.254], [3.661, 0.753, 4.128], [0.898, 2.173, 5.662], [7.667, 1.015, 9.891], [10.353, 10.48, 5.549]], "Te": [[5.947, 1.352, 1.678], [1.081, 4.838, 0.198], [10.762, 7.098, 1.179], [5.454, 3.896, 8.353], [6.306, 6.593, 4.281], [0.506, 11.605, 8.098], [7.941, 4.662, 11.713], [10.584, 11.178, 11.445], [6.654, 7.248, 8.727], [1.825, 0.461, 12.323], [6.255, 9.815, 6.504], [2.377, 4.898, 7.065], [11.174, 5.115, 9.26], [7.791, 1.219, 6.124], [1.733, 9.926, 5.368], [10.561, 4.527, 5.543], [4.325, 11.154, 10.911], [2.422, 8.026, 11.93]], "Zn": [[8.258, 8.25, 2.09], [4.595, 3.661, 4.736], [7.325, 10.849, 0.369], [5.667, 8.258, 11.358], [2.273, 3.035, 2.414], [11.65, 2.921, 2.912], [10.575, 1.904, 7.571]]}}, "run_times": ["melt and quench on the learned potential PET-MAD-S 1.6 (with VASP's single points, to correct its pressure), 6 runs (100 to 102 atoms): 9,686 to 11,085 s each on 4 vCPUs (AMD EPYC).", "r²SCAN+rVV10 relaxation in VASP, 6 runs (100 to 102 atoms): 1,116 to 7,314 s each on 16 vCPUs (AMD EPYC, Intel Xeon).", "r²SCAN response to a field in VASP, with no result: 11,884 s on 16 vCPUs (AMD EPYC).", "r²SCAN+rVV10 elastic constants in VASP, 6 runs (100 to 102 atoms): 2,637 to 4,667 s each on 16 vCPUs (AMD EPYC, Intel Xeon).", "HSE06 levels in VASP, 4 runs (100 to 102 atoms): 367 to 659 s each on 16 vCPUs (AMD EPYC, Intel Xeon).", "r²SCAN optical spectrum in VASP, 4 runs (100 to 102 atoms): 1,505 to 1,988 s each on 16 vCPUs (AMD EPYC, Intel Xeon).", "r²SCAN response to a field in VASP, 3 runs (100 to 102 atoms): 2,892 to 5,524 s each on 16 vCPUs (AMD EPYC).", "r²SCAN response to a field in VASP (again, by damped steps, as the Born charges had missed their sum rule), 2 runs (100 to 102 atoms): 2,295 to 5,733 s each on 16 vCPUs (AMD EPYC, Intel Xeon).", "r²SCAN+rVV10 force constants in VASP, 3 runs (100 to 102 atoms): 1,653 to 2,044 s each on 16 vCPUs (AMD EPYC, Intel Xeon)."]}